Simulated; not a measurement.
{"material": "amorphous Sn₄₉Zn₂₆In₂₅ oxide", "nominal_atomic_percent": {"In": 9.56, "O": 61.76, "Sn": 18.74, "Zn": 9.94}, "how_its_cells_were_made": "The learned potential PET-MAD-S 1.6 cooled 6 melts of about 101 atoms (starting temperature 3400 to 3900 K) at 75 to 230 K/ps, with its pressure corrected to DFT's, to 45% of their starting temperature, and then to 300 K in a few ps. VASP, in r²SCAN+rVV10 without spin, then relaxed each glass's atoms and volume at 0 K. Springs kept the hot anions from pairing. So fast a quench leaves more disorder than a real glass has, and the composition may really crystallise or unmix.", "cell": "Number 1 of 6. One cell's values scatter about the glass's.", "atoms_in_the_cell": {"In": 10, "O": 63, "Sn": 19, "Zn": 10}, "structure": {"method": "A learned potential's quench, last relaxed in r²SCAN+rVV10 by our DFT code.", "cubic_cell_side_angstrom": 10.885, "positions_angstrom": {"In": [[0.13, 7.73, 9.31], [6.31, 0.26, 6.83], [9.44, 9.29, 1.34], [5.93, 8.71, 1.33], [4.02, 5.47, 2.54], [1.22, 3.87, 4.23], [3.85, 10.87, 3.87], [7.33, 0.76, 3.14], [4.71, 10.8, 9.84], [6.58, 2.84, 0.01]], "O": [[10.66, 6.21, 0.04], [4.99, 1.54, 8.22], [0.38, 9.26, 7.82], [8.61, 5.22, 9.15], [0.15, 10.51, 1.85], [2.0, 5.01, 6.0], [3.12, 6.61, 4.08], [0.25, 5.82, 4.02], [9.66, 9.49, 10.15], [6.58, 9.89, 10.58], [7.29, 7.06, 3.38], [10.28, 2.96, 4.91], [4.47, 0.68, 5.72], [1.91, 0.54, 7.42], [4.89, 1.57, 0.21], [0.36, 3.6, 9.97], [2.51, 8.75, 2.41], [1.8, 2.37, 5.64], [1.35, 8.5, 10.85], [3.95, 9.54, 0.47], [2.58, 5.61, 10.07], [7.6, 2.0, 1.54], [5.27, 9.83, 8.1], [2.09, 6.15, 1.66], [2.65, 3.22, 8.36], [0.71, 6.25, 7.98], [2.83, 0.79, 2.2], [8.72, 5.29, 2.28], [6.58, 7.42, 8.48], [7.58, 2.41, 9.04], [3.3, 8.73, 6.31], [1.87, 0.38, 10.25], [5.26, 1.61, 3.24], [5.3, 4.85, 4.15], [7.92, 7.62, 0.27], [4.58, 3.43, 6.35], [0.79, 8.11, 5.17], [10.46, 1.46, 8.58], [7.62, 9.63, 2.41], [1.88, 10.58, 4.47], [8.0, 10.22, 7.73], [5.16, 4.05, 1.34], [3.02, 3.65, 3.18], [10.31, 7.83, 2.57], [5.67, 4.23, 9.5], [7.1, 10.67, 4.95], [9.4, 1.24, 3.17], [0.22, 3.66, 2.15], [3.45, 8.0, 9.12], [9.09, 5.75, 5.75], [7.07, 2.27, 6.23], [8.81, 8.37, 5.13], [8.78, 3.75, 0.28], [9.82, 3.49, 7.28], [4.14, 6.0, 7.36], [5.8, 7.86, 5.82], [7.76, 3.49, 3.87], [10.52, 0.05, 5.78], [5.16, 9.19, 3.4], [2.63, 3.3, 0.45], [9.15, 7.77, 8.16], [7.04, 4.74, 6.81], [4.77, 6.94, 1.12]], "Sn": [[8.74, 5.81, 0.25], [8.55, 3.68, 5.71], [4.72, 7.96, 7.63], [2.4, 5.21, 8.01], [3.92, 2.41, 1.81], [3.34, 1.87, 6.9], [6.97, 8.77, 4.43], [0.13, 1.81, 6.63], [7.8, 8.98, 9.29], [1.09, 4.72, 0.6], [9.27, 6.75, 3.9], [9.18, 3.07, 2.32], [1.36, 7.43, 3.28], [9.43, 3.2, 9.22], [1.56, 9.72, 6.24], [1.97, 10.21, 1.08], [3.12, 7.55, 0.11], [6.07, 3.27, 7.81], [8.0, 6.3, 7.55]], "Zn": [[1.76, 2.22, 9.83], [9.45, 9.48, 6.66], [4.06, 4.36, 10.43], [5.55, 2.9, 4.68], [0.55, 6.4, 6.06], [4.13, 8.06, 4.7], [3.99, 5.26, 5.55], [0.29, 10.66, 9.21], [6.88, 5.16, 3.18], [0.1, 0.25, 3.74]]}}, "density": {"method": "The volume that VASP's r²SCAN+rVV10 gave after the learned potential's quench.", "known_error": "It was 4% from the measured density (root mean square) in 45 oxide glasses and dense films.", "g_per_cm3": 6.52}, "thermal_conductivity": {"method": "Calculated by the harmonic theory of Allen and Feldman, in r²SCAN+rVV10 without spin, by our plane-wave PAW DFT code. That relaxed the cell's atoms again at its volume, to 0.003 eV/Å, and found its force constants by perturbation theory, at 500 eV and Γ. They were interpolated to 4×4×4 wavevectors, with the long-ranged forces of the Born charges. A mode's diffusivity sums its couplings to the others by the heat flux, and we gave that sum's delta function a Gaussian's standard deviation of 1 meV, which is four spacings of the lower half of the modes. The modes have Bose–Einstein statistics, and the structure is frozen at every temperature. Anharmonicity, the long free paths of sound waves, any electrons' heat and a film's interfaces are left out.", "known_error": "It usually reads low, and it failed its check on films. For about 55 bulk oxide glasses at room temperature, it gave a median 0.8 of the measured value, and 0.65 to 1.1 for eight in ten. About a quarter of those were measured as diffusivities, which we multiplied by our own heat capacities. For 19 oxide and nitride films the median was 0.8 too, but that range was 0.5 to 1.6, and it predicted the changes between one laboratory's films no better than assuming none. In–Zn and In–Ga–Zn oxides read 0.45 to 0.75, and no oxide of Hf or Zr could be checked. Other temperatures are nearly unchecked, and the cold values can be much lower still, as Si₃N₄'s was at 100 K.", "at_300_k_w_per_m_k": 0.815, "along_x_y_and_z_at_300_k_w_per_m_k": [0.785, 0.783, 0.876], "by_temperature_w_per_m_k": {"100 K": 0.451, "150 K": 0.596, "200 K": 0.697, "250 K": 0.766, "300 K": 0.815, "400 K": 0.873, "500 K": 0.905, "600 K": 0.924}}, "dielectric_response": {"method": "Perturbation theory in r²SCAN+rVV10 by our DFT code, on a shifted 2×2×2 mesh, with the ions' part from the harmonic modes at Γ. One soft mode can dominate that part in a cell.", "known_error": "These weren't themselves checked against measurements. In 356 oxide cells both constants were a median 2% above those of a method in VASP, whose static constant erred by about 25% against measured oxides. That one was 1.6 to 1.8 times too high for five of nine films with much La or Zr, and only 0.4 to 0.6 of the four highest measured constants, those of Nb₂O₅, SrTa₂O₆, LaLuO₃ and a bismuth borate.", "electronic_dielectric_constant": 4.34, "static_dielectric_constant": 18.0, "mean_born_charges_e": {"In": 3.37, "O": -2.1, "Sn": 4.03, "Zn": 2.19}}, "notes_on_the_results": {"remarks": ["1 of the 6 melts showed Bragg peaks at first, and ended amorphous only when cooled again, faster."]}, "run_times": ["r²SCAN+rVV10 relaxation, perturbation theory with a field and Allen–Feldman sums in our DFT code (102 atoms): 612 s on 16 vCPUs (AMD EPYC)."]}